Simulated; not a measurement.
{"formula": "UPt4Au", "space_group": "F-43m", "property": "surface energy and work function", "of": {"face": "(1 0 0)", "termination": "half a plane of Au, with 2 Pt at 0.94 Å beneath it as cut"}, "method": {"name": "r²SCAN on a slab", "program": "dft", "known_error": "In our r²SCAN tests on four faces of Fe and Ni, work functions were 0.25 to 1.0 eV too low, and Fe's mean surface energy matched measurement; other magnets' are untested."}, "notes": ["The slab was started in the crystal's magnetic order, and no other was tried at the face.", "Its f electrons can settle in other orbitals than the crystal's, which isn't checked directly. In our tests that moved a metal's surface energy by about 0.1 J/m², and made an oxide's far too high.", "The surface stress is rough: in our test on one face of a metal, it went from 0.8 to 1.9 N/m with the mesh and the thickness.", "The moments are sizes, for each element's outermost atoms, however deep those lie. Each is within a sphere whose radius is about 0.4 of its atom's shortest bond, so a change in that bond at the face changes the value by that alone.", "The cut leaves half of one plane on each side, and a face that ends in a whole plane can have very different values.", "The cut breaks 21.1 Pt–Au (3.12 to 3.13 Å), 14.1 Pt–Pt (2.67 to 2.68 Å), 14.1 U–Pt (3.10 to 3.17 Å) and 7.0 U–Au (3.24 to 3.27 Å) bonds per nm², for the two new faces together.", "The slab is bare and stoichiometric. A learned potential (PET-OMat) chose its cut and starting positions, from which r²SCAN relaxed it. A reconstruction may have been missed, and no other thickness was tried.", "The values leave out spin–orbit coupling.", "The remaining notes are on the crystal's structure and ground state.", "A partly filled 5f shell has several states in r²SCAN, and a calculation can end in one that is up to 0.1 eV per atom above the lowest, with another gap and another ranking of the magnetic orders. In our tests, r²SCAN's volumes for metals with moments on uranium ran from 4% too small to 7% too large.", "DFT can miss strong correlation in the 5f bands of uranium, so the real states at the Fermi level may be quite different.", "r²SCAN can give a metal moments that are too large, or that the real one lacks, and can choose the wrong order."], "caution": "Some of these results are doubtful; see the notes after them.", "values": {"surface_energy_J_per_m2": 1.77, "work_function_eV": 5.05, "tensile_surface_stress_averaged_over_directions_N_per_m": 1.5, "outer_atoms_move_out_from_slab_middle_A": {"Au": -0.26}, "moment_within_spheres_of_topmost_atoms_μB": {"U": 1.96}, "their_moment_within_spheres_in_the_crystal_μB": {"U": 1.98}}, "structure": {"cell": {"a": 7.54}, "sites": [["U", "4a", 0, 0, 0], ["Pt", "16e", 0.6245, 0.6245, 0.6245], ["Au", "4c", 0.25, 0.25, 0.25]], "relaxed_in": "r²SCAN", "starting_structure": "a calculated one from the Materials Project", "slab": {"atoms": 72, "thickness_A": 11.3, "surface_cell": {"a": 10.64, "b": 10.68, "gamma": 90.0}}}, "ground_state": {"method": "r²SCAN", "program": "dft", "energy_above_hull_meV_per_atom": 0, "magnetic_order": "antiferromagnetic"}, "notes_on_the_results": {"notes": ["Those differ slightly, which adds to the error of any difference between the runs, and can by itself fail a check.", "Another cut of this face gives 1.72 J/m².", "The remaining notes are on the crystal's structure and ground state.", "The ground state's moments on uranium are the spins alone, without the orbital moments that spin–orbit coupling brings. The real moments on uranium, and their order, may be quite different, and in many such metals they vanish.", "In its magnetic order, a distortion strains the crystal by up to 0.4% and shifts atoms by up to 0.03 Å, which is averaged out in the structure that is given.", "Spin–orbit coupling takes the ground state's density of states at the Fermi level from 0.52 to 0.65 per eV per atom."]}, "run_times": {"this_property": ["The learned potential PET-OMat, first guess at the structure, which DFT may not use (12 atoms): 7 s on 4 vCPUs (AMD EPYC).", "The learned potential PET-OMat, screening and relaxations of candidate slabs, 3 runs (at most 96 atoms): from 66 s (1 face) to 4.0 min (7 faces) on 16 vCPUs, summing to 6.3 min.", "r²SCAN relaxation in a fixed cell (24 atoms, 49 k-points, spin-polarised, cell with vacuum, 3 steps): 8.3 min on 16 vCPUs (AMD EPYC).", "r²SCAN single point (24 atoms, 121 k-points, spin-polarised, cell with vacuum): 5.3 min on 32 vCPUs (AMD EPYC).", "r²SCAN single point, 5 runs (spin-polarised): from 2.2 min (12 atoms, 968 k-points) to 20 min (48 atoms, 36 k-points, cell with vacuum) on 16 vCPUs (AMD EPYC), summing to 58 min.", "r²SCAN single point, 2 runs (72 atoms, 36 k-points, spin-polarised, cell with vacuum): 24 to 60 min each on 32 vCPUs.", "r²SCAN relaxation in a fixed cell, with its SCF unconverged, 3 runs (28 k-points, spin-polarised, cell with vacuum): from 56 min (36 atoms, 3 steps) to 1.8 h (48 atoms) on 16 vCPUs (AMD EPYC), summing to 3.7 h.", "r²SCAN relaxation in a fixed cell, out of memory (48 atoms, 28 k-points, spin-polarised, cell with vacuum): 6 s on 32 vCPUs (AMD EPYC).", "r²SCAN relaxation in a fixed cell, unfinished (36 atoms, 28 k-points, spin-polarised, cell with vacuum): 5.0 h on 32 vCPUs (AMD EPYC).", "r²SCAN relaxation in a fixed cell, 2 runs (72 atoms, 16 k-points, spin-polarised, cell with vacuum, 5 steps): 7.8 to 29 min each on 32 vCPUs (AMD EPYC).", "r²SCAN relaxation in a fixed cell, 2 runs (48 atoms, 16 k-points, spin-polarised, cell with vacuum): 13 min (11 steps) and 14 min (6 steps) on 16 vCPUs (AMD EPYC).", "Together these used 314 vCPU-hours.", "These runs were for 7 cuts of its faces together."]}}